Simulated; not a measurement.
{"formula": "Ca4Rh2Ag", "space_group": "I4/mmm", "property": "orbital make-up of the electronic states", "method": {"name": "r²SCAN, with Löwdin's projections of the states", "program": "our DFT code", "known_error": "In our tests on 61 crystals, our DFT code and VASP agreed within 0.05 eV on a centre and 1 point on a share nine times in ten, but another choice of orbitals often changes a share by 10 to 60% of itself, and typically moves a centre by 0.1 eV, or by 0.3 for an early metal's d and 0.7 for a metal's p."}, "notes": ["Our DFT code projects the states on free atoms' orbitals, made orthogonal by Löwdin's method, and our own script averages over energy, so counts and shares are approximate.", "A shell's centre is the mean energy of the middle 80% of its filled states, over all its element's atoms, and its marks are the means around their 10% and 90% points. Its count includes its share of the bonds, so a formally empty shell has one too.", "Energies are from the Fermi level, and states are counted down to −12 eV. A shell may have gaps between its marks, so its centre is a mean and needn't be a level. Weight in a distant band can pull a mark far out, and the centre too.", "Densities of states are of both spins, and are converged to about 5%, except beside narrow peaks and in dips. Those at the Fermi level are averaged over about 0.1 eV, so beside a steep edge they take in its tail.", "The rest of the states lies in shells that aren't named, such as most elements' outer s, or in no orbital, as between the atoms. Most metals' empty p shells aren't projected on, so their neighbours' counts and shares take in part of that weight.", "The empty d shell of Ca is projected on for the shares, and not for the counts.", "The d shell of Ca is wide enough to take in part of the neighbours' states, so its weight at the Fermi level can be too high."], "values": {"filled_shells": {"Rh 4d": {"electrons_per_atom": 9.0, "centre_eV": -1.56, "lower_mark_eV": -2.2, "upper_mark_eV": -1.0}, "Ag 4d": {"electrons_per_atom": 9.9, "centre_eV": -5.39, "lower_mark_eV": -5.5, "upper_mark_eV": -5.3}}, "states_at_the_fermi_level_per_eV_per_atom": 0.47, "mean_states_per_eV_per_atom_in_ranges_from_the_fermi_level": {"−1.5 to 0 eV": 1.03, "−0.3 to 0 eV": 0.45, "0 to 0.3 eV": 0.46, "0 to 1.5 eV": 0.58}, "shares_at_the_fermi_level_percent": {"Ca 3d": 43, "Rh 4d": 18, "Ag 4d": 1, "the rest": 39}, "states_at_the_fermi_level_per_eV_per_atom_of_its_element": {"Ca 3d": 0.35, "Rh 4d": 0.3, "Ag 4d": 0.021}}, "structure": {"cell": {"a": 7.059, "c": 6.822}, "sites": [["Ca", "8f", 0.25, 0.25, 0.25], ["Rh", "4c", 0, 0.5, 0], ["Ag", "2a", 0, 0, 0]], "relaxed_in": "r²SCAN", "starting_structure": "a calculated one from the Alexandria database"}, "ground_state": {"method": "r²SCAN", "program": "our DFT code", "energy_above_hull_meV_per_atom": 102, "magnetic_order": "none"}, "notes_on_the_results": {"notes": ["Within 1.5 eV of the Fermi level the density of states, per eV and atom and averaged over about 0.1 eV, is highest (2.59) at the lower end of that range. Within 1.5 eV of the Fermi level it is lowest (0.38) at +0.55 eV."]}, "run_times": {"this_property": ["Our DFT code, r²SCAN single point with density of states, 2 runs (7 atoms, 7×7×7 k-mesh, 14×14×14 k-mesh for the density of states): 11 to 14 s each on 16 vCPUs (AMD EPYC).", "Of these, the runs added for the analysis of the shells (methods run: r²SCAN) used 3.7 vCPU-minutes.", "Of these, the runs added for the analysis of the Fermi level (methods run: r²SCAN) used 2.9 vCPU-minutes.", "A calculation may also rest on runs that weren't added for it."]}}